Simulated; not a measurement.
{"formula": "MgMnGaO4", "space_group": "P4_122", "property": "magnetic ground state among collinear orders", "method": {"name": "r²SCAN+U (U = 1.7 eV on Mn)", "program": "dft", "known_error": "On oxides and halides with a U in our tests, it told rightly whether a magnet has a net moment or is an antiferromagnet in 158 of 184, missed measured ordered moments by 0.3 μB on average, and gave an order to 10 of 11 that really have none. Its competing phases and elements may have used any of our builds. Put on one zero, their energies agreed within 0.13 meV per atom in nine of ten, but about one magnetic run in fifty ended in another state."}, "notes": ["The moments are spins alone, and a site's is that within a sphere whose radius is about 0.4 of its atom's shortest bond.", "A label such as O1 counts that element's sites, in the structure's order.", "In our tests on oxides, the gap in r²SCAN with a U missed measured ones by 0.5 eV on average, and was about as often too wide as too narrow."], "caution": "Some of these results are doubtful; see the notes after them.", "structure": {"cell": {"a": 5.804, "c": 8.831}, "sites": [["Mg", "4c", 0.2484, 0.2484, 0.375], ["Mn", "4a", 0, 0.2512, 0], ["Ga", "4b", 0.5, 0.2504, 0], ["O", "8d", 0.0295, 0.2489, 0.7502], ["O", "8d", 0.2498, 0.4806, 0.9853]], "relaxed_in": "r²SCAN+U (U = 1.7 eV on Mn)", "starting_structure": "a calculated one from the Open Quantum Materials Database"}, "values": {"magnetic_order": "antiferromagnetic", "kind_of_order_is_decided_in_this_method": true, "net_moment_μB_per_formula_unit": 0.0, "site_moments_μB": {"Mn": [3.37, -3.37], "O1": [0.06, -0.06]}, "list_of_orders": [{"order": "the ground state's order (spins opposed in all of the Mn–Mn pairs at 3.03 Å, none at 5.08 Å, all at 5.26 Å and none at 5.30 Å)", "energy_meV_per_magnetic_atom": -6.4}, {"order": "spins opposed in half of the Mn–Mn pairs at 3.03 Å, half at 5.08 Å, none at 5.26 Å and all at 5.30 Å", "energy_meV_per_magnetic_atom": -5.0}, {"order": "spins opposed in all of the Mn–Mn pairs at 3.03 Å, all at 5.08 Å, none at 5.26 Å and none at 5.30 Å", "energy_meV_per_magnetic_atom": -4.4}, {"order": "spins opposed in none of the Mn–Mn pairs at 3.03 Å, all at 5.08 Å, all at 5.26 Å and none at 5.30 Å", "energy_meV_per_magnetic_atom": -3.3}, {"order": "parallel spins", "energy_meV_per_magnetic_atom": 0}]}, "ground_state": {"method": "r²SCAN+U", "program": "dft", "energy_above_hull_meV_per_atom": 33}, "notes_on_the_results": {"notes": ["By their coarse meshes of k-points, the list's energies can be several meV off.", "Spins are opposed in all of the Mn–Mn pairs at 3.02 Å.", "This is the lowest state found from eight collinear starts. The list's distances and energies, per Mn, are from rougher runs with fewer k-points, on the structure relaxed from parallel spins. With the two compared states relaxed and with the full k-points, this state lies 7.2 meV per Mn below parallel spins. In rougher runs, whose k-points may differ, another magnetic order lies only 2.0 meV per Mn above the one that is given, and has a gap in r²SCAN+U that is about 0.5 eV narrower. The list leaves out further states, from −2.3 up.", "The electrons with a U may settle in several states, and this is the lowest that a search found in this cell."]}}